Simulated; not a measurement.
{"formula": "Ti3NiGa2", "space_group": "P4/mmm", "property": "a calculation that gave no result", "of": {"calculation": "the spins' linear response", "settings": {"transition": "Néel", "functional": "r2SCAN"}}, "method": {"name": "the spins' linear response, for the crystal as relaxed in r²SCAN", "program": "dft"}, "caution": "The crystal's structure or ground state is in some doubt; see the notes after the results.", "structure": {"cell": {"a": 2.775, "c": 11.493}, "sites": [["Ti", "1a", 0, 0, 0], ["Ti", "2g", 0, 0, 0.3492], ["Ni", "1d", 0.5, 0.5, 0.5], ["Ga", "2h", 0.5, 0.5, 0.1734]], "relaxed_in": "r²SCAN", "starting_structure": "a calculated one from the Alexandria database"}, "ground_state": {"method": "r²SCAN", "program": "dft", "energy_above_hull_meV_per_atom": 72, "magnetic_order": "antiferromagnetic", "kind_of_order_is_decided_in_this_method": false}, "notes_on_the_results": {"notes": ["The calculation in r²SCAN gave no ordering temperature. The response couldn't be completed, as happens where a moment dies on the finer mesh or the state is unstable, so there are no values.", "The remaining notes are on the crystal's structure and ground state.", "The magnetic order is undecided, since the lowest states are too close to rank with confidence. DFT often gives a metal weak moments that the real one lacks, so this one's may not be real."]}, "run_times": {"this_calculation": ["r²SCAN single point (12 atoms, 98 k-points, spin-polarised, light settings): 29 s on 4 vCPUs (Intel Xeon).", "r²SCAN single point with exchange couplings, stopped by an error (12 atoms, 648 k-points, spin-polarised): 13 min on 16 vCPUs (Intel Xeon).", "Together these used 3.4 vCPU-hours."]}}